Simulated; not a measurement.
{"formula": "KNaTeCl6", "space_group": "P312", "property": "refractive index and optical absorption", "method": {"name": "r²SCAN+rVV10 by independent particles, moved to HSE06's gap, without excitons, local fields, phonons or spin–orbit coupling", "program": "dft", "known_error": "In our tests on 54 crystals with direct gaps over 1.2 eV, it missed the refractive index measured below the gap by 3% on average, while Abbe numbers were about a quarter too high, and absorption near the edge was often only half the measured."}, "notes": ["The onsets share the error of HSE06's gap. In our tests on 150 semiconductors to which it gave 1 to 4 eV, HSE06 missed the measured gap by 0.3 eV on average, and was up to about 1 eV too narrow in ionic ones.", "Coordinates of k are in the reciprocal axes of the conventional cell.", "The remaining notes are on the crystal's structure and ground state.", "The gap of a halide in r²SCAN+rVV10 is typically 25 to 35% too narrow, by our tests.", "With spin–orbit coupling a gap in r²SCAN+rVV10 is usually too narrow, so it needn't be nearer the real one than the gap without."], "caution": "Some of these results are doubtful; see the notes after them.", "values": {"refractive_index_at_long_wavelengths": 1.91, "electronic_permittivity": 3.64, "refractive_index_at_589_nm": 2.0, "refractive_index_at_589_nm_by_polarisation": {"across c": 2.01, "along c": 1.99}, "birefringence_at_long_wavelengths": 0.009, "birefringence_at_589_nm": 0.011, "abbe_number": 12, "onset_of_direct_absorption_at_1_per_μm_eV": 3.87, "onset_above_band_gap_eV": 0.05, "onset_of_direct_absorption_at_10_per_μm_eV": 3.93, "direct_absorption_at_589_nm_per_μm": 0, "efficiency_of_an_ideal_solar_cell_0.5_μm_thick_by_direct_absorption_percent": 0.1}, "structure": {"cell": {"a": 6.933, "c": 6.478}, "sites": [["K", "1a", 0, 0, 0], ["Na", "1d", "1/3", "2/3", 0.5], ["Te", "1f", "2/3", "1/3", 0.5], ["Cl", "6l", 0.3772, 0.0222, 0.7282]], "relaxed_in": "r²SCAN+rVV10", "starting_structure": "a calculated one from the Alexandria database"}, "ground_state": {"method": "r²SCAN+rVV10", "program": "dft", "energy_above_hull_meV_per_atom": 28, "magnetic_order": "none"}, "notes_on_the_results": {"notes": ["Every transition is moved up by 0.55 eV, which makes the least direct gap 3.87 eV, as in HSE06. The band gap in HSE06 is 3.82 eV, and without phonons nothing is absorbed between the two.", "The transition across r²SCAN+rVV10's least direct gap, at a point near k = (0.33, 0.33, 0.24), is allowed: its Kane energy 2|p|²/m is 1.17 eV, as a mean over polarisations (1.8 across c and 0.00 along c).", "The polarisations' onsets lie close together: their spread, from where one reaches 1 per μm to where all do, is 0.03 eV.", "Up to 11 eV, the mean ε₂, smoothed by 0.1 eV, has peaks of 9.6 at 4.2 eV, 1.8 at 5.2 eV and 11 at 6.2 eV.", "Spin–orbit coupling, which is left out, narrows the least direct gap by 0.39 eV, and may move the onsets by as much."]}, "run_times": {"this_property": ["HSE06 single point with band energies (9 atoms, 3×3×3 k-mesh, bands at 6 k-points): 22 s on 16 vCPUs (Intel Xeon).", "r²SCAN+rVV10 single point with independent-particle optics (9 atoms, 80 k-points, 86 bands, k·p interpolation between the k-points): 50 s on 4 vCPUs (Intel Xeon).", "r²SCAN+rVV10 single point with independent-particle optics (9 atoms, 80 k-points, 1 k-point for the optics, 21 empty bands): 14 s on 4 vCPUs (AMD EPYC).", "Together these used 10 vCPU-minutes."]}}